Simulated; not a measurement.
{"formula": "RbYBe2Br8", "space_group": "R-3", "property": "relaxed structure and formation energy", "method": {"name": "r²SCAN+rVV10", "program": "dft"}, "notes": ["The hull is built from a list of measured and predicted phases of these elements, in the same method. Most of those were relaxed by a learned potential and then loosely by DFT, which in a few left the potential's cell as it was.", "In our tests the cohesive energies of 22 transition metals missed by 0.4 eV per atom on average, and a compound carries its elements' errors in proportion.", "A label such as Br1 counts that element's sites, in the structure's order.", "Our list of phases has no other structure of this formula, so none was compared.", "The gap of a halide in r²SCAN+rVV10 is typically 25 to 35% too narrow, by our tests."], "structure": {"cell": {"a": 6.513, "c": 28.314}, "sites": [["Rb", "3a", 0, 0, 0], ["Y", "3b", 0, 0, 0.5], ["Be", "6c", 0, 0, 0.2522], ["Br", "6c", 0, 0, 0.3259], ["Br", "18f", 0.0108, 0.3261, 0.7753]], "relaxed_in": "r²SCAN+rVV10", "before_relaxation": {"source": "a calculated one from the Alexandria database", "space_group": "R-3", "cell": {"a": 6.634, "c": 30.828}, "sites": [["Rb", "3a", 0, 0, 0], ["Y", "3b", 0, 0, 0.5], ["Be", "6c", 0, 0, 0.2457], ["Br", "6c", 0, 0, 0.3142], ["Br", "18f", 0.0018, 0.3182, 0.7789]]}}, "values": {"formation_energy_eV_per_atom": -1.602, "energy_above_hull_meV_per_atom": 33, "cohesive_energy_eV_per_atom": 3.67, "band_gap_eV": 3.55, "gap_is_direct": false, "least_direct_gap_eV": 3.58, "density_g_per_cm3": 3.98, "volume_Å3_per_atom": 28.9, "magnetic_order": "none", "dimensions_of_bonding": 3, "is_polar": false, "nearest_neighbours_Å": {"Be–Br": 2.09, "Y–Br": 2.8, "Rb–Br": 3.76}, "neighbours": {"Rb": "12 Br (6 at 3.76 and 6 at 3.77 Å) [RbBr₁₂ cuboctahedron]", "Y": "6 Br at 2.80 Å [YBr₆ octahedron]", "Be": "4 Br (1 at 2.09 and 3 at 2.23 Å) [BeBr₄ tetrahedron]", "Br1": "1 Be at 2.09 Å and 3 Rb at 3.77 Å", "Br2": "1 Be at 2.23 Å, 1 Y at 2.80 Å and 1 Rb at 3.76 Å"}, "lowest_mixture_of_other_formulas": [{"formula": "RbY2Br7", "space_group": "Pnma", "share_of_atoms": 0.417, "formation_energy_eV_per_atom": -2.134, "structure_is_by_analogy": true}, {"formula": "BeBr2", "space_group": "Ibam", "share_of_atoms": 0.375, "formation_energy_eV_per_atom": -1.137, "structure_is_from": "the Materials Project"}, {"formula": "RbBeBr3", "space_group": "C2/m", "share_of_atoms": 0.208, "formation_energy_eV_per_atom": -1.536, "structure_is_from": "OQMD"}], "energy_above_that_mixture_meV_per_atom": 33}, "notes_on_the_results": {"notes": ["DFT reaches this structure both by itself and after a learned potential has taken the relaxation's first steps. No distortion of lower symmetry was looked for, except any that an order of spins or orbitals brings, so the crystal may be unstable against one.", "Through its 6 Br, Y shares corners with 6 Be. Through its 4 Br, Be shares corners with 3 Y. That count leaves out Rb.", "The formation energy is relative to bcc Rb, hcp Y (ferromagnetic in r²SCAN+rVV10, unlike the real metal; the moments lower that metal by about 40 meV per Y atom), hcp Be and solid Br₂.", "No moments survive from a start with parallel spins.", "The band gap is indirect, from a point near k = (0.66, −0.35, 0.67) to the zone-boundary point k = (0, 0.5, 1). The least direct gap lies at a point near k = (0.3, 0.35, 0.24). Here k is in the reciprocal axes of the conventional cell."], "on_the_method": {"known_error": "On compounds with a large volume per atom in our tests, it missed measured formation enthalpies by 0.06 eV per atom and volumes by 1.7% on average. Its competing phases and elements may have used any of our builds. Put on one zero, their energies agreed within 0.13 meV per atom in nine of ten, but about one magnetic run in fifty ended in another state."}}, "run_times": {"relaxation_and_ground_state": ["The learned potential PET-MAD, first guess at the structure, which DFT may not use (12 atoms): 16 s on 4 vCPUs (Intel Xeon).", "r²SCAN+rVV10 single point, 3 runs (12 atoms): from 14 s (108 k-points) to 21 s (32 k-points, spin-polarised) on 4 vCPUs (Intel Xeon), summing to 55 s.", "r²SCAN+rVV10 relaxation, 2 runs (12 atoms, 6 steps): 9 s (32 k-points) and 11 s (25 k-points) on 16 vCPUs (Intel Xeon).", "r²SCAN+rVV10 relaxation (12 atoms, 25 k-points, 2 steps): 11 s on 4 vCPUs (Intel Xeon).", "r²SCAN+rVV10 single point with band energies, 3 runs (12 atoms, 32 k-points): from 7 s (bands at 51 k-points) to 8 s (bands at 45 k-points) on 16 vCPUs (Intel Xeon), summing to 23 s.", "Together these used 17 vCPU-minutes."]}}